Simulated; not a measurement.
{"formula": "La3YO6", "space_group": "Ia-3", "property": "surface energy and band edges", "of": {"face": "(3 2 1)", "terminations": ["LaO4, with 2 Y at 0.24 Å beneath it as cut", "O, with LaO2 at 0.17 Å beneath it as cut"]}, "method": {"name": "r²SCAN on a slab", "program": "dft"}, "notes": ["The cut parts a slightly buckled plane of atoms, and a face that ends in the whole plane can have very different values.", "The cut breaks 11.1 La–O (2.41 to 2.46 Å) and 4.3 Y–O (2.33 Å) bonds per nm², for the two new faces together.", "The slab's two sides differ, so its energy and stress are their means, and any pair of numbers is in the order of the terminations.", "The slab is bare and stoichiometric. A learned potential (PET-OMat) chose its cut.", "The remaining notes are on the crystal's structure and ground state.", "The gap in r²SCAN is typically 20 to 30% too narrow, by our tests."], "caution": "Some of these results are doubtful; see the notes after them.", "values": {"mean_surface_energy_J_per_m2": null, "ionisation_energy_eV": null, "electron_affinity_eV": null}, "structure": {"cell": {"a": 11.192}, "sites": [["La", "24d", 0.2815, 0, 0.25], ["Y", "8a", 0, 0, 0], ["O", "48e", 0.0954, 0.1343, 0.6266]], "relaxed_in": "r²SCAN", "starting_structure": "an ordered model of a disordered alloy, made by putting other elements into a structure from the Materials Project or the Crystallography Open Database and relaxing it with the learned potential PET-OMat", "slab": {"atoms": 240, "thickness_A": 17.9, "surface_cell": {"a": 9.69, "b": 24.39, "gamma": 97.6}}}, "ground_state": {"method": "r²SCAN", "program": "dft", "energy_above_hull_meV_per_atom": 23, "magnetic_order": "none"}, "notes_on_the_results": {"notes": ["As cut, the slab has an electric field inside, from a polar cut or from charge that passes between its sides, and it wasn't relaxed. Another termination of this face needn't have one. Such a field tilts a slab's levels, and makes its energy depend on its thickness. So its figures are unreliable, and none is given as a value.", "The remaining notes are on the crystal's structure and ground state.", "Another structure of this formula, one built by analogy in space group R-3, lies 20 meV per atom below the crystal."], "on_the_method": {"known_error": "None applies, since it gives no value."}}, "run_times": {"this_property": ["The learned potential PET-OMat, first guess at the structure, which DFT may not use (40 atoms): 22 s on 4 vCPUs (AMD EPYC).", "The learned potential PET-OMat, screening and relaxations of candidate slabs, 5 runs: from 10 s (at most 128 atoms) to 4.6 min (at most 200 atoms, 3 faces) on 16 vCPUs (AMD EPYC), summing to 14 min.", "r²SCAN relaxation in a fixed cell, 4 runs (4 k-points, cell with vacuum): from 45 s (80 atoms, 6 steps) to 4.8 min (240 atoms, 6 steps) on 16 vCPUs (AMD EPYC), summing to 8.9 min.", "r²SCAN single point, 11 runs: from 26 s (40 atoms, 27 k-points) to 6.7 min (240 atoms, 3 k-points, cell with vacuum) on 16 vCPUs (AMD EPYC), summing to 31 min.", "r²SCAN single point, 2 runs (40 atoms): 19 s (32 k-points) and 45 s (36 k-points) on 4 vCPUs (AMD EPYC).", "r²SCAN single point, 2 runs (240 atoms, 18 k-points, cell with vacuum): 28 to 31 min each on 32 vCPUs (Intel Xeon).", "r²SCAN single point with band energies, 2 runs (cell with vacuum): 5.3 min (240 atoms, 4 k-points, bands at 6 k-points) and 6.2 min (120 atoms, 9 k-points, bands at 14 k-points) on 16 vCPUs (AMD EPYC).", "r²SCAN single point with band energies, 2 runs (40 atoms, bands at 1 k-point): 13 s (2×2×2 k-mesh) and 15 s (3×3×3 k-mesh) on 4 vCPUs (AMD EPYC).", "HSE06 single point (40 atoms, 2×2×2 k-mesh): 13 s on 16 vCPUs (AMD EPYC).", "HSE06 single point, 2 runs (cell with vacuum): 34 min (160 atoms, 1 k-point) and 50 min (80 atoms, 4 k-points) on 32 vCPUs.", "Together these used 94 vCPU-hours.", "These runs were for 4 cuts of its faces together."]}}